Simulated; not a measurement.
{"series": "Decomposition of MH2Cp2 in the gas", "what_changes": "the metal M", "about": "These values are gathered from the members' own records, and the series may have further members that aren't given here. A pair of members is compared in the methods that have both. The methods disagree on it if two put it in opposite orders, each by more than any stated margin, and it's otherwise too close to tell if one is within that margin. Signs are counted likewise. A percentage is null where the mean size is within the margin. Agreement between methods doesn't show that they're right.", "quantities": [{"quantity": "log10 of the forward rate per second of the first step of decomposition, or of a ceiling on it, at 300 °C", "methods_and_checks": ["Single points in Gaussian bases in the DFT code, on PBE0-D3(BJ) structures, for the single steps that a search with the learned potential OrbMol-v2 found likeliest. Saddles have transition-state theory's rates, and bonds that break without one a ceiling, from rejoining at every collision. The rates are for 10 Pa of the vapour in 100 Pa of N2, and are forward ones alone, so less is lost where the products rejoin. Surfaces, chains and routes of several steps aren't counted, and can be far faster. Against 5 measured rates of silanes' and aluminium alkyls' eliminations at high pressure, the rates were off by a mean factor of 18.1 in ωB97M-V, 19.8 in PBE0-D3(BJ) and 86.0 in r²SCAN-D4. As free-energy barriers, in ωB97M-V, 8 differences between them of over 0.2 eV (0.68 on average) were 29% off, and 100% had the right sign. So ωB97M-V missed our pass mark (tenfold, with differences under 50% off and 85% right in sign). No transition metal's rate was checked, nor the slowing at low pressure."], "members": [{"member": "MoH2Cp2", "note": "In ωB97M-V at 300 °C the fastest is MoH2Cp2 → MoCp2 + H2, which has only a ceiling. It's for single molecules, with no oligomer counted. Its own record has doubts.", "ωB97M-V": 1.6, "PBE0-D3(BJ)": 1.2, "r²SCAN-D4": 0.7, "ωB97M(2)": -0.6}, {"member": "WH2Cp2", "note": "In ωB97M-V at 300 °C the fastest is WH2Cp2 → WCp2 + H2, which has only a ceiling. It's for single molecules, with no oligomer counted. Its own record has doubts.", "ωB97M-V": 3.2, "PBE0-D3(BJ)": 2.5, "r²SCAN-D4": 2.7, "ωB97M(2)": 0.8, "CCSD(T)": 2.0}], "agreement": {"margin": 0.5, "all methods": {"on_each_member's_sign": {"agree": 1, "disagree": 1}, "on_each_pair's_order": {"agree": 1, "disagree": 0}}, "PBE0-D3(BJ) against ωB97M-V": {"on_each_member's_sign": {"agree": 2, "disagree": 0}, "on_each_pair's_order": {"agree": 1, "disagree": 0}, "mean_difference": -0.55, "mean_absolute_difference_as_percent_of_the_mean_size": 22.9, "mean_absolute_difference_in_changes_between_members_as_percent_of_their_mean_size": 18.8}, "r²SCAN-D4 against ωB97M-V": {"on_each_member's_sign": {"agree": 2, "disagree": 0}, "on_each_pair's_order": {"agree": 1, "disagree": 0}, "mean_difference": -0.7, "mean_absolute_difference_as_percent_of_the_mean_size": 29.2, "mean_absolute_difference_in_changes_between_members_as_percent_of_their_mean_size": 25.0}, "ωB97M(2) against ωB97M-V": {"on_each_member's_sign": {"agree": 1, "disagree": 1}, "on_each_pair's_order": {"agree": 1, "disagree": 0}, "mean_difference": -2.3, "mean_absolute_difference_as_percent_of_the_mean_size": 95.8, "mean_absolute_difference_in_changes_between_members_as_percent_of_their_mean_size": 12.5}}}]}